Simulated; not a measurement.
{"formula": "Sr2RhCu3Sb4", "space_group": "P-4m2", "property": "optical response and colour of a metal", "method": {"name": "r²SCAN", "program": "dft", "known_error": "In our tests on 21 metals, its reflectance near 633 nm missed the measured one by 4 percentage points in the median, but by 19 to 28 in copper, TiN and AuAl₂, and in an earlier test by 38 in VN."}, "notes": ["The spectrum is that of independent particles, without local fields or spin–orbit coupling. The free electrons' damping isn't calculated, but taken as 0.1 eV. The transitions between bands are smeared by 0.1 eV, and their lifetimes, which would smooth peaks and dips, are left out.", "A reflectance is a flat surface's at normal incidence, and the colour is that of its mirror reflection in daylight. They and ε are means over polarisations. The film is free-standing and has that mean ε, and the sunlight is AM1.5G. The sphere is far smaller than the wavelength, and a value for a range is a mean over photon energy. The dip is the lowest clear local minimum from 390 to 750 nm, and its place is only rough.", "r²SCAN puts the filled d bands of Cu too high, so any transitions from them begin too low, in a true metal by some tenths of an eV.", "The lowest plasmon is taken as the first energy at which ε₁ rises through zero with an ε₂ under 2, or under 5 if that zero is sharp. The strongest peak of energy loss can lie far higher. Over 8 eV ε₁ often grazes zero, so the plasmon can be many eV wide, and another zero could have counted. Its energy hasn't been tested against measurement."], "structure": {"cell": {"a": 4.628, "c": 10.464}, "sites": [["Sr", "2g", 0, 0.5, 0.2397], ["Rh", "1a", 0, 0, 0], ["Cu", "1b", 0.5, 0.5, 0], ["Cu", "2g", 0, 0.5, 0.6295], ["Sb", "1c", 0.5, 0.5, 0.5], ["Sb", "1d", 0, 0, 0.5], ["Sb", "2g", 0, 0.5, 0.8765]], "relaxed_in": "r²SCAN", "starting_structure": "a calculated one from the Alexandria database"}, "values": {"unscreened_plasma_energy_of_free_electrons_eV": 3.84, "least_unscreened_plasma_energy_over_polarisations_eV": 2.24, "polarisation_of_plasmon_and_onset": "across c", "lowest_plasmon_eV": 13.49, "interband_onset_eV": null, "reflectance_percent": {"450 nm": 41, "550 nm": 39, "633 nm": 51, "650 nm": 52}, "permittivity_at_633_nm": {"ε1": -3.6, "ε2": 8.0}, "dip_in_reflectance": {"wavelength_nm": 530, "reflectance_percent": 38}, "interband_ε2": {"0.5 eV": 98, "0.75 eV": 51, "1 eV": 27, "1.25 eV": 14, "1.5 eV": 9.0, "2 eV": 7.2, "3 eV": 9.5, "5 eV": 8.1}, "plasmonic_quality_−ε1/ε2_at_633_nm": 0.45, "colour_CIELAB": {"L*": 71, "a*": 7, "b*": 1, "C*": 7}, "sunlight_absorbed_by_an_opaque_piece_percent": 41, "daylight_through_a_10_nm_film_percent": 48, "width_of_hyperbolic_range_eV": 0.0, "absorption_of_a_small_sphere_in_water_um2_per_um3": {"400 to 700 nm": 23, "700 to 1350 nm": 7.3}, "mean_interband_ε2_from_800_to_2500_nm": 34}, "ground_state": {"method": "r²SCAN", "program": "dft", "energy_above_hull_meV_per_atom": 121, "magnetic_order": "none"}, "notes_on_the_results": {"notes": ["The free electrons' plasma energy is 3.84 eV (4.4 across c and 2.2 along c). The plasmon is given for light polarised across c, where the crystal conducts best. That polarisation's ε₁ first rises through zero at 2.35 eV, but with an ε₂ of 8.2 that is too damped to count as a plasmon. The lowest zero that is sharp, or has little loss, is the plasmon at 13.49 eV.", "Up to 8 eV, the mean ε₂ of the transitions between bands has local peaks of 11 at 2.6 eV and 9.6 at 4.5 eV. For light polarised across c, the ε₂ of the transitions between bands is already over 1 at 0.3 eV, the lowest energy that is looked at, so no onset is given. A clear window, in which it stays under 1 just above the plasmon, is looked for only where the plasmon lies under 5 eV.", "At 633 nm, by axis, ε is −7.3 + 8.7i across c and 3.9 + 6.5i along c. Depending on the polarisation, it reflects 63% across c and 28% along c, a contrast of 34 points by the unrounded values.", "Between 0.5 and 5 eV, a small sphere of it in water absorbs with its most prominent peak at 2.20 eV, where its cross-section for each volume is 24 μm² per μm³ and ε is −2.9 + 7.2i for the polarisation that absorbs most. By 5 eV that cross-section has risen further, to 63. The sphere's plasmon needs ε₁ near −3.5 and a small ε₂.", "From 1.52 eV to 2.35 eV, ε₁ is negative for one polarisation and positive for another, and that is the widest of several such stretches. But to count as hyperbolic it has to be larger in size than ε₂ in both, and no such range is 0.05 eV wide. Within that stretch it comes nearest at 2.02 eV, where ε is −6.1 + 7.8i across c and 4.7 + 6.0i along c."]}, "run_times": {"this_property": ["r²SCAN single point with independent-particle optics (10 atoms, 294 k-points, 147-point k-mesh for the optics, 157 bands, k·p interpolation between the k-points): 2.9 min on 4 vCPUs (Intel Xeon)."]}}